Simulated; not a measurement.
{"material": "amorphous Si₆₉Al₂₅La₆ oxynitride with 55% N", "family": "silicate glasses and oxynitrides", "design": {"base": "Si", "second": "La", "second_percent": 6, "third": "Al", "third_percent": 25, "fourth": null, "fourth_percent": 0, "nitrogen": 55}, "nominal_atomic_percent": {"Al": 10.22, "La": 2.45, "N": 32.52, "O": 26.61, "Si": 28.2}, "method": "One cell of this glass, which learned potentials quenched from the melt and DFT then relaxed. One cell's values scatter about the glass's. Springs kept the hot anions from pairing. So fast a quench leaves more disorder than a real glass has, and the composition may really crystallise or unmix. VASP then calculated the cells in r²SCAN+rVV10 at one k-point, without spin. A cell counts as relaxed if no force is over 0.15 eV/Å. A learned potential proposes how the ions follow a strain or a field, and directions in which it slides are pinned. That can leave one cell's modulus a fifth too high. The moduli are Voigt's averages, an upper bound. Neighbours are counted within 1.32 times the cation's usual distance to its three nearest anions, and their means are over the cations. The mean bond length averages each kind of bond's median. The formation energy is from the elements' crystals and molecules, whose runs had their own cutoff and k-meshes, with no correction. The electrons' responses are plain r²SCAN's. The spectrum is of independent electrons on a finer mesh, with the empty bands raised by HSE06's shift. Tauc's line is fitted where α is 30,000 to 200,000 per cm, and no gap is given where it ends well below the cells' lowest transitions. The index is at 633 nm, from ε∞ in a finite field, with that spectrum's dispersion.", "check_against_measurements": {"summary": "Against measurements on dense films and bulk glasses of oxides and oxynitrides, this method's mean error, and its root-mean-square error in a change, were: density 1% low and 5% (45 cases); Young's modulus 18% low and 21% (29 cases); index 1% high and 3% (34 cases); dielectric constant κ 3% low and 37% (76 cases); Tauc gap 13% low and 23% (31 cases, and 1 with no value). Over amorphous materials of all sorts, they were 1% high and 2% for 50 bond lengths, and 1% high and 13% for 53 coordination numbers. No formation energy or thermal conductivity was compared.", "properties": {"density": {"bar": "met", "least_change_taken_as_resolved": "12%"}, "Young's modulus": {"bar": "missed, with an error in a change of 21% (23% among films), against a bar of 11% and 64% for predicting no change", "least_change_taken_as_resolved": "26%"}, "refractive index": {"bar": "missed, with an error in a change of 4.1% among films, against a bar of 3.5% and 19% for predicting no change", "least_change_taken_as_resolved": "7%"}, "dielectric constant κ": {"bar": "missed, with an error in a change of 37% (45% among films), against a bar of 15% and 90% for predicting no change", "least_change_taken_as_resolved": "57%"}, "Tauc gap": {"bar": "missed, with an error in a change of 23%, against a bar of 9% and 39% for predicting no change", "least_change_taken_as_resolved": "26%"}, "mean bond length": {"bar": "missed, with an error in a change of 2.7% among films, against a bar of 2% and 22% for predicting no change", "least_change_taken_as_resolved": "4%"}, "mean coordination number": {"bar": "missed, with an error in a change of 13% (15% among films), against a bar of 10% and 69% for predicting no change", "least_change_taken_as_resolved": "17%"}}}, "atoms_in_the_cell": {"Al": 10, "La": 3, "N": 33, "O": 26, "Si": 28}, "density_g_per_cm3": 3.219, "youngs_modulus_gpa": 157.126, "mean_coordination": 4.22, "mean_bond_length_angstrom": 1.848, "formation_energy_ev_per_atom": -1.985, "static_dielectric_constant": 8.575, "refractive_index": 1.869, "tauc_gap_ev": 4.962, "bulk_modulus_gpa": 109.618, "shear_modulus_gpa": 62.297, "electronic_dielectric_constant": 3.419, "hse06_gap_between_levels_at_gamma_ev": 4.032, "failures": [], "structure_from_the_learned_potential": {"cubic_cell_side_angstrom": 10.665, "positions_angstrom": {"Al": [[10.024, 2.937, 2.92], [7.359, 1.775, 5.17], [9.327, 7.206, 5.478], [0.194, 9.416, 7.245], [6.155, 0.122, 0.453], [2.949, 6.114, 2.798], [7.149, 8.316, 10.054], [1.775, 7.709, 4.993], [0.38, 5.982, 10.577], [0.926, 3.866, 8.107]], "La": [[5.775, 7.81, 3.445], [8.555, 10.136, 2.652], [4.71, 7.86, 7.777]], "N": [[8.115, 1.766, 8.395], [1.855, 5.058, 0.129], [10.128, 0.707, 9.568], [10.168, 3.628, 9.345], [2.762, 4.018, 8.371], [1.798, 0.458, 0.695], [8.297, 3.496, 2.766], [1.124, 9.389, 8.88], [4.298, 0.331, 4.707], [5.113, 2.412, 8.156], [6.929, 3.211, 6.246], [2.67, 6.756, 6.521], [0.428, 5.029, 6.876], [7.228, 6.257, 2.174], [8.377, 8.71, 4.849], [4.324, 4.316, 6.005], [5.905, 9.904, 2.248], [0.874, 7.64, 0.53], [4.545, 0.567, 10.34], [2.395, 1.046, 8.734], [10.598, 3.057, 4.707], [0.339, 7.852, 6.234], [9.208, 5.741, 0.057], [0.208, 9.488, 2.523], [7.27, 10.083, 9.774], [6.54, 1.519, 3.573], [7.468, 4.457, 8.693], [1.203, 0.31, 5.939], [9.022, 0.866, 5.234], [9.066, 9.858, 7.469], [3.065, 2.931, 0.361], [4.53, 10.297, 7.557], [0.248, 2.184, 7.319]], "O": [[5.391, 8.655, 5.712], [9.959, 5.778, 4.604], [7.074, 7.266, 8.653], [1.551, 7.172, 3.221], [2.903, 2.231, 6.436], [6.431, 5.08, 4.293], [1.879, 0.773, 3.398], [9.822, 7.011, 2.352], [7.219, 1.47, 0.988], [3.944, 7.029, 1.687], [0.538, 3.601, 1.876], [6.78, 0.167, 5.993], [10.179, 1.248, 2.34], [4.405, 5.45, 10.109], [8.256, 8.203, 0.728], [2.63, 9.101, 4.612], [8.704, 6.36, 6.892], [0.897, 6.752, 8.826], [5.997, 3.757, 2.001], [1.853, 4.971, 4.752], [4.117, 1.275, 2.183], [3.9, 6.381, 4.274], [3.162, 7.731, 9.773], [2.967, 4.451, 2.526], [6.163, 5.838, 6.769], [5.503, 7.89, 10.465]], "Si": [[7.08, 4.734, 2.798], [1.795, 1.34, 7.201], [10.48, 1.652, 5.624], [2.014, 3.889, 1.381], [0.278, 4.655, 5.213], [1.556, 8.049, 9.749], [8.515, 0.071, 8.882], [8.831, 4.541, 9.674], [4.239, 0.845, 8.706], [1.16, 0.239, 9.748], [0.875, 0.308, 2.181], [1.062, 6.547, 7.168], [7.452, 5.991, 7.759], [4.261, 6.948, 0.119], [3.22, 5.49, 5.477], [5.179, 0.528, 3.177], [0.493, 7.923, 2.134], [8.573, 6.74, 1.355], [2.544, 0.016, 4.661], [3.854, 3.278, 7.288], [5.175, 10.253, 6.006], [6.853, 2.863, 7.939], [3.16, 4.325, 9.99], [7.002, 2.468, 2.23], [8.351, 10.029, 5.911], [6.0, 4.534, 5.737], [9.782, 2.114, 8.687], [3.406, 1.306, 0.715]]}}, "structure_relaxed_by_dft": {"cubic_cell_side_angstrom": 10.664, "positions_angstrom": {"Al": [[10.028, 2.941, 2.919], [7.36, 1.767, 5.171], [9.321, 7.2, 5.463], [0.198, 9.424, 7.228], [6.151, 0.114, 0.457], [2.949, 6.122, 2.808], [7.144, 8.32, 10.049], [1.789, 7.712, 4.994], [0.387, 5.986, 10.565], [0.922, 3.87, 8.115]], "La": [[5.791, 7.796, 3.457], [8.562, 10.126, 2.666], [4.716, 7.832, 7.788]], "N": [[8.122, 1.764, 8.395], [1.86, 5.054, 0.116], [10.129, 0.703, 9.571], [10.167, 3.63, 9.353], [2.764, 4.017, 8.355], [1.803, 0.465, 0.702], [8.301, 3.501, 2.735], [1.116, 9.396, 8.871], [4.305, 0.333, 4.71], [5.113, 2.395, 8.142], [6.937, 3.209, 6.244], [2.663, 6.754, 6.536], [0.413, 5.027, 6.882], [7.229, 6.264, 2.162], [8.359, 8.702, 4.835], [4.331, 4.31, 5.994], [5.915, 9.896, 2.251], [0.87, 7.648, 0.53], [4.539, 0.549, 10.339], [2.396, 1.041, 8.733], [10.586, 3.051, 4.715], [0.339, 7.853, 6.223], [9.215, 5.753, 0.067], [0.22, 9.501, 2.536], [7.251, 10.085, 9.758], [6.552, 1.52, 3.567], [7.479, 4.451, 8.686], [1.2, 0.309, 5.94], [9.019, 0.852, 5.24], [9.061, 9.846, 7.467], [3.073, 2.929, 0.356], [4.515, 10.277, 7.555], [0.247, 2.182, 7.325]], "O": [[5.384, 8.637, 5.719], [9.944, 5.764, 4.596], [7.086, 7.258, 8.663], [1.55, 7.175, 3.222], [2.908, 2.219, 6.431], [6.44, 5.093, 4.289], [1.885, 0.803, 3.404], [9.808, 7.053, 2.368], [7.196, 1.477, 0.973], [3.941, 7.027, 1.688], [0.555, 3.598, 1.883], [6.77, 0.155, 5.987], [10.176, 1.25, 2.348], [4.411, 5.454, 10.093], [8.256, 8.221, 0.724], [2.621, 9.111, 4.596], [8.706, 6.365, 6.885], [0.884, 6.756, 8.828], [5.99, 3.765, 2.002], [1.851, 4.969, 4.763], [4.129, 1.268, 2.185], [3.889, 6.401, 4.289], [3.153, 7.73, 9.776], [2.974, 4.461, 2.527], [6.166, 5.831, 6.775], [5.497, 7.892, 10.452]], "Si": [[7.088, 4.741, 2.789], [1.793, 1.342, 7.203], [10.471, 1.649, 5.631], [2.027, 3.893, 1.376], [0.268, 4.649, 5.219], [1.545, 8.06, 9.746], [8.509, 0.066, 8.875], [8.825, 4.534, 9.704], [4.234, 0.829, 8.706], [1.166, 0.243, 9.751], [0.885, 0.322, 2.187], [1.045, 6.548, 7.168], [7.464, 5.983, 7.763], [4.254, 6.947, 0.119], [3.217, 5.49, 5.49], [5.191, 0.521, 3.176], [0.499, 7.935, 2.135], [8.579, 6.755, 1.352], [2.548, 0.031, 4.66], [3.862, 3.27, 7.278], [5.165, 10.239, 6.01], [6.855, 2.859, 7.941], [3.165, 4.32, 9.975], [7.001, 2.475, 2.221], [8.34, 10.014, 5.913], [6.007, 4.531, 5.732], [9.782, 2.116, 8.703], [3.417, 1.305, 0.717]]}}, "run_times": ["melt and quench on the learned potential PET-MAD-S 1.6 (with VASP's single points, to correct its pressure), 6 runs (98 to 103 atoms): 6,658 to 10,294 s each on 4 vCPUs (AMD EPYC).", "r²SCAN+rVV10 relaxation in VASP, 6 runs (98 to 103 atoms): 200 to 528 s each on 16 vCPUs (AMD EPYC, Intel Xeon).", "r²SCAN response to a field in VASP, 4 runs (98 to 103 atoms): 712 to 1,499 s each on 16 vCPUs (AMD EPYC, Intel Xeon).", "r²SCAN+rVV10 force constants in VASP, 4 runs (98 to 103 atoms): 482 to 870 s each on 16 vCPUs (AMD EPYC, Intel Xeon).", "r²SCAN+rVV10 elastic constants in VASP, 5 runs (98 to 103 atoms): 563 to 811 s each on 16 vCPUs (AMD EPYC, Intel Xeon).", "HSE06 levels in VASP, 4 runs (98 to 103 atoms): 73 to 141 s each on 16 vCPUs (AMD EPYC, Intel Xeon).", "r²SCAN optical spectrum in VASP, 4 runs (98 to 103 atoms): 336 to 781 s each on 16 vCPUs (AMD EPYC, Intel Xeon).", "r²SCAN+rVV10 elastic constants in VASP, with no result: 893 s on 16 vCPUs (AMD EPYC)."]}